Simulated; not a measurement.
{"material": "amorphous Si₀.₈Mg₀.₂O₁.₈ on GaN", "family": "amorphous insulators on GaN and silicon carbide", "design": {"channel": "GaN", "host": "Si", "guest": "Mg", "share": 0.2, "nitrogen": 0}, "what": "one periodic stack of amorphous Si₀.₈Mg₀.₂O₁.₈ and GaN(0001), with two interfaces", "formula": "Ga120Mg9H18N120O90Si36", "method": "Quenched from the melt with the learned potential PET-MAD, and partly relaxed in r²SCAN with the channel's inner planes held. The barriers use this stack's line-up, HSE06 edges for the channel, and dielectric-dependent PBE0 edges for the vibrating glass. The channel is two mirrored halves, whose backs are capped with hydrogen and face each other across a gap.", "check_against_measurements": {"summary": "Barriers for holes were compared with 18 photoemission values from three groups, mostly of simple oxides on GaN. A change of insulator within one group's values was 0.63 eV off, against 1.03 eV for predicting no change, but among the metal oxides alone it was hardly better than predicting no change. Barriers for electrons failed the same check (1.6 eV off, no better than no change), and oxynitrides, the interface's own dipole and the other properties are unchecked.", "properties": {"barrier for holes": {"bar": "missed, with an error in a change of 0.63 eV, where 0.5 was allowed and predicting no change gives 1.03", "least_change_taken_as_resolved": "0.65 eV"}}, "failed": {"barrier for electrons": "an error in a change of 1.63 eV, against a bar of 0.50 and 1.60 for predicting no change"}}, "known_limit": "Against 12 measured cases on GaN and SiC, ten of this method's conduction edges were within about 0.8 eV, as often high as low. MgO's was about 3 eV too low, and that of an oxide of Al and Ti 1.5 eV too high. So a change in the barrier for electrons between insulators was no better than predicting none.", "caveats": ["By our own rule, a cell is partly crystallised if its cations' strongest Bragg peak is over half a perfect crystal's. Glassy ones have 0.15 to 0.4 of it, and some lie between.", "The hybrid's gaps of these glasses can miss those of real films by about 2 eV either way. Silica's is 9.9 eV against a measured 8.9 (Afanas'ev and Stesmans, 2000), and MgO's barriers on GaN are 2.3 eV for holes and 0.1 for electrons, against a measured 1.2 and 2.8 (Supardan and colleagues, 2019)."], "against_photoemission": "This very pair wasn't compared. In the check's SiO₂ on GaN, the barrier for holes is within 0.1 eV of the median of 2 series of measurements (whose values span 1.2 eV). This design may miss by another amount.", "quench_ps": 13.8, "partly_crystallised": false, "strongest_bragg_peak_of_the_cations": 0.198, "barriers_ev": {"electrons": 4.044, "holes": 1.509}, "r2scan_gap_at_one_k_point_ev": 0.767, "largest_force_left_ev_angstrom": 0.065, "structure_from_learned_potential": {"lattice_angstrom": [[9.567, 5.524, 0.0], [-9.567, 5.524, 0.0], [0.0, 0.0, 47.801]], "sites_fractional": [["Ga", 0.9977, 0.499, 0.5872], ["Ga", 0.1652, 0.8313, 0.5842], ["Ga", 0.0007, 0.0046, 0.5871], ["Ga", 0.1686, 0.3355, 0.5905], ["Ga", 0.3327, 0.666, 0.5858], ["Ga", 0.3358, 0.1686, 0.5886], ["Ga", 0.4918, 0.4909, 0.5829], ["Ga", 0.6602, 0.8338, 0.5842], ["Ga", 0.5122, 0.0071, 0.5878], ["Ga", 0.6674, 0.3366, 0.5887], ["Ga", 0.8319, 0.6661, 0.5834], ["Ga", 0.838, 0.1712, 0.5897], ["N", 0.1647, 0.6672, 0.5732], ["N", 0.3359, 0.9997, 0.5765], ["N", 0.1673, 0.1678, 0.5745], ["N", 0.3289, 0.4983, 0.5726], ["N", 0.4948, 0.8352, 0.5723], ["N", 0.4991, 0.3287, 0.5722], ["N", 0.6614, 0.6643, 0.5729], ["N", 0.8324, 0.9999, 0.5743], ["N", 0.6735, 0.1719, 0.5734], ["N", 0.8347, 0.5026, 0.5727], ["N", 0.0023, 0.8375, 0.5733], ["N", 0.0053, 0.3362, 0.5747], ["Ga", 0.1658, 0.6657, 0.5323], ["Ga", 0.3352, 0.0013, 0.5333], ["Ga", 0.1674, 0.168, 0.5335], ["Ga", 0.3312, 0.4988, 0.5323], ["Ga", 0.4987, 0.8339, 0.5321], ["Ga", 0.5007, 0.3319, 0.5322], ["Ga", 0.6655, 0.6662, 0.5319], ["Ga", 0.8337, 0.0014, 0.533], ["Ga", 0.6685, 0.1681, 0.5333], ["Ga", 0.8331, 0.4987, 0.5324], ["Ga", 0.0004, 0.8346, 0.532], ["Ga", 0.001, 0.3332, 0.5337], ["N", 0.0, 0.5, 0.5192], ["N", 0.1667, 0.8333, 0.5192], ["N", 0.0, 0.0, 0.5192], ["N", 0.1667, 0.3333, 0.5192], ["N", 0.3333, 0.6667, 0.5192], ["N", 0.3333, 0.1667, 0.5192], ["N", 0.5, 0.5, 0.5192], ["N", 0.6667, 0.8333, 0.5192], ["N", 0.5, 0.0, 0.5192], ["N", 0.6667, 0.3333, 0.5192], ["N", 0.8333, 0.6667, 0.5192], ["N", 0.8333, 0.1667, 0.5192], ["Ga", 0.0, 0.5, 0.4783], ["Ga", 0.1667, 0.8333, 0.4783], ["Ga", 0.0, 0.0, 0.4783], ["Ga", 0.1667, 0.3333, 0.4783], ["Ga", 0.3333, 0.6667, 0.4783], ["Ga", 0.3333, 0.1667, 0.4783], ["Ga", 0.5, 0.5, 0.4783], ["Ga", 0.6667, 0.8333, 0.4783], ["Ga", 0.5, 0.0, 0.4783], ["Ga", 0.6667, 0.3333, 0.4783], ["Ga", 0.8333, 0.6667, 0.4783], ["Ga", 0.8333, 0.1667, 0.4783], ["N", 0.1667, 0.6667, 0.4649], ["N", 0.3333, 1.0, 0.4649], ["N", 0.1667, 0.1667, 0.4649], ["N", 0.3333, 0.5, 0.4649], ["N", 0.5, 0.8333, 0.4649], ["N", 0.5, 0.3333, 0.4649], ["N", 0.6667, 0.6667, 0.4649], ["N", 0.8333, 1.0, 0.4649], ["N", 0.6667, 0.1667, 0.4649], ["N", 0.8333, 0.5, 0.4649], ["N", 0.0, 0.8333, 0.4649], ["N", 1.0, 0.3333, 0.4649], ["Ga", 0.1667, 0.6667, 0.424], ["Ga", 0.3333, 1.0, 0.424], ["Ga", 0.1667, 0.1667, 0.424], ["Ga", 0.3333, 0.5, 0.424], ["Ga", 0.5, 0.8333, 0.424], ["Ga", 0.5, 0.3333, 0.424], ["Ga", 0.6667, 0.6667, 0.424], ["Ga", 0.8333, 1.0, 0.424], ["Ga", 0.6667, 0.1667, 0.424], ["Ga", 0.8333, 0.5, 0.424], ["Ga", 0.0, 0.8333, 0.424], ["Ga", 1.0, 0.3333, 0.424], ["N", 0.0, 0.5, 0.4106], ["N", 0.1667, 0.8333, 0.4106], ["N", 0.0, 0.0, 0.4106], ["N", 0.1667, 0.3333, 0.4106], ["N", 0.3333, 0.6667, 0.4106], ["N", 0.3333, 0.1667, 0.4106], ["N", 0.5, 0.5, 0.4106], ["N", 0.6667, 0.8333, 0.4106], ["N", 0.5, 0.0, 0.4106], ["N", 0.6667, 0.3333, 0.4106], ["N", 0.8333, 0.6667, 0.4106], ["N", 0.8333, 0.1667, 0.4106], ["Ga", 0.0, 0.5, 0.3696], ["Ga", 0.1667, 0.8333, 0.3696], ["Ga", 0.0, 0.0, 0.3696], ["Ga", 0.1667, 0.3333, 0.3696], ["Ga", 0.3333, 0.6667, 0.3696], ["Ga", 0.3333, 0.1667, 0.3696], ["Ga", 0.5, 0.5, 0.3696], ["Ga", 0.6667, 0.8333, 0.3696], ["Ga", 0.5, 0.0, 0.3696], ["Ga", 0.6667, 0.3333, 0.3696], ["Ga", 0.8333, 0.6667, 0.3696], ["Ga", 0.8333, 0.1667, 0.3696], ["N", 0.1667, 0.6667, 0.3562], ["N", 0.3333, 1.0, 0.3562], ["N", 0.1667, 0.1667, 0.3562], ["N", 0.3333, 0.5, 0.3562], ["N", 0.5, 0.8333, 0.3562], ["N", 0.5, 0.3333, 0.3562], ["N", 0.6667, 0.6667, 0.3562], ["N", 0.8333, 1.0, 0.3562], ["N", 0.6667, 0.1667, 0.3562], ["N", 0.8333, 0.5, 0.3562], ["N", 0.0, 0.8333, 0.3562], ["N", 1.0, 0.3333, 0.3562], ["H", 0.3333, 1.0, 0.3349], ["H", 0.1667, 0.1667, 0.3349], ["H", 0.3333, 0.5, 0.3349], ["H", 0.5, 0.8333, 0.3349], ["H", 0.6667, 0.6667, 0.3349], ["H", 0.6667, 0.1667, 0.3349], ["H", 0.8333, 0.5, 0.3349], ["H", 0.0, 0.8333, 0.3349], ["H", 1.0, 0.3333, 0.3349], ["Ga", 0.005, 0.5051, 0.0035], ["Ga", 0.1787, 0.8416, 0.0029], ["Ga", 0.0005, 0.9899, 0.9968], ["Ga", 0.1691, 0.3333, 0.9987], ["Ga", 0.3417, 0.6686, 0.0001], ["Ga", 0.3373, 0.1795, 0.0002], ["Ga", 0.508, 0.5057, 0.0018], ["Ga", 0.6923, 0.8377, 0.9999], ["Ga", 0.5036, 0.0054, 0.9976], ["Ga", 0.6689, 0.3369, 0.9993], ["Ga", 0.8456, 0.679, 0.9985], ["Ga", 0.8347, 0.1709, 0.0077], ["N", 0.1761, 0.6665, 0.0145], ["N", 0.3429, 0.0124, 0.0131], ["N", 0.1619, 0.1659, 0.0125], ["N", 0.3356, 0.5001, 0.0128], ["N", 0.512, 0.8361, 0.0099], ["N", 0.5033, 0.3389, 0.0145], ["N", 0.6746, 0.6668, 0.0148], ["N", 0.8433, 0.0107, 0.0147], ["N", 0.667, 0.1675, 0.0138], ["N", 0.8384, 0.5047, 0.013], ["N", 0.0108, 0.8363, 0.0147], ["N", 0.0038, 0.338, 0.0135], ["Ga", 0.1682, 0.6669, 0.0552], ["Ga", 0.3351, 0.0027, 0.0541], ["Ga", 0.165, 0.1655, 0.0535], ["Ga", 0.3336, 0.4997, 0.0541], ["Ga", 0.5024, 0.8343, 0.0531], ["Ga", 0.5001, 0.3338, 0.0546], ["Ga", 0.6681, 0.6664, 0.0548], ["Ga", 0.8351, 0.9997, 0.0553], ["Ga", 0.6646, 0.1667, 0.0549], ["Ga", 0.8327, 0.5009, 0.054], ["Ga", 0.0004, 0.8337, 0.0546], ["Ga", 0.0022, 0.335, 0.0554], ["N", 0.0, 0.5, 0.0677], ["N", 0.1667, 0.8333, 0.0677], ["N", 0.0, 0.0, 0.0677], ["N", 0.1667, 0.3333, 0.0677], ["N", 0.3333, 0.6667, 0.0677], ["N", 0.3333, 0.1667, 0.0677], ["N", 0.5, 0.5, 0.0677], ["N", 0.6667, 0.8333, 0.0677], ["N", 0.5, 0.0, 0.0677], ["N", 0.6667, 0.3333, 0.0677], ["N", 0.8333, 0.6667, 0.0677], ["N", 0.8333, 0.1667, 0.0677], ["Ga", 0.0, 0.5, 0.1087], ["Ga", 0.1667, 0.8333, 0.1087], ["Ga", 0.0, 0.0, 0.1087], ["Ga", 0.1667, 0.3333, 0.1087], ["Ga", 0.3333, 0.6667, 0.1087], ["Ga", 0.3333, 0.1667, 0.1087], ["Ga", 0.5, 0.5, 0.1087], ["Ga", 0.6667, 0.8333, 0.1087], ["Ga", 0.5, 0.0, 0.1087], ["Ga", 0.6667, 0.3333, 0.1087], ["Ga", 0.8333, 0.6667, 0.1087], ["Ga", 0.8333, 0.1667, 0.1087], ["N", 0.1667, 0.6667, 0.1221], ["N", 0.3333, 1.0, 0.1221], ["N", 0.1667, 0.1667, 0.1221], ["N", 0.3333, 0.5, 0.1221], ["N", 0.5, 0.8333, 0.1221], ["N", 0.5, 0.3333, 0.1221], ["N", 0.6667, 0.6667, 0.1221], ["N", 0.8333, 1.0, 0.1221], ["N", 0.6667, 0.1667, 0.1221], ["N", 0.8333, 0.5, 0.1221], ["N", 0.0, 0.8333, 0.1221], ["N", 1.0, 0.3333, 0.1221], ["Ga", 0.1667, 0.6667, 0.163], ["Ga", 0.3333, 1.0, 0.163], ["Ga", 0.1667, 0.1667, 0.163], ["Ga", 0.3333, 0.5, 0.163], ["Ga", 0.5, 0.8333, 0.163], ["Ga", 0.5, 0.3333, 0.163], ["Ga", 0.6667, 0.6667, 0.163], ["Ga", 0.8333, 1.0, 0.163], ["Ga", 0.6667, 0.1667, 0.163], ["Ga", 0.8333, 0.5, 0.163], ["Ga", 0.0, 0.8333, 0.163], ["Ga", 1.0, 0.3333, 0.163], ["N", 0.0, 0.5, 0.1764], ["N", 0.1667, 0.8333, 0.1764], ["N", 0.0, 0.0, 0.1764], ["N", 0.1667, 0.3333, 0.1764], ["N", 0.3333, 0.6667, 0.1764], ["N", 0.3333, 0.1667, 0.1764], ["N", 0.5, 0.5, 0.1764], ["N", 0.6667, 0.8333, 0.1764], ["N", 0.5, 0.0, 0.1764], ["N", 0.6667, 0.3333, 0.1764], ["N", 0.8333, 0.6667, 0.1764], ["N", 0.8333, 0.1667, 0.1764], ["Ga", 0.0, 0.5, 0.2173], ["Ga", 0.1667, 0.8333, 0.2173], ["Ga", 0.0, 0.0, 0.2173], ["Ga", 0.1667, 0.3333, 0.2173], ["Ga", 0.3333, 0.6667, 0.2173], ["Ga", 0.3333, 0.1667, 0.2173], ["Ga", 0.5, 0.5, 0.2173], ["Ga", 0.6667, 0.8333, 0.2173], ["Ga", 0.5, 0.0, 0.2173], ["Ga", 0.6667, 0.3333, 0.2173], ["Ga", 0.8333, 0.6667, 0.2173], ["Ga", 0.8333, 0.1667, 0.2173], ["N", 0.1667, 0.6667, 0.2307], ["N", 0.3333, 1.0, 0.2307], ["N", 0.1667, 0.1667, 0.2307], ["N", 0.3333, 0.5, 0.2307], ["N", 0.5, 0.8333, 0.2307], ["N", 0.5, 0.3333, 0.2307], ["N", 0.6667, 0.6667, 0.2307], ["N", 0.8333, 1.0, 0.2307], ["N", 0.6667, 0.1667, 0.2307], ["N", 0.8333, 0.5, 0.2307], ["N", 0.0, 0.8333, 0.2307], ["N", 1.0, 0.3333, 0.2307], ["H", 0.3333, 1.0, 0.2521], ["H", 0.1667, 0.1667, 0.2521], ["H", 0.3333, 0.5, 0.2521], ["H", 0.5, 0.8333, 0.2521], ["H", 0.6667, 0.6667, 0.2521], ["H", 0.6667, 0.1667, 0.2521], ["H", 0.8333, 0.5, 0.2521], ["H", 0.0, 0.8333, 0.2521], ["H", 1.0, 0.3333, 0.2521], ["O", 0.1714, 0.6469, 0.6672], ["O", 0.2462, 0.222, 0.8477], ["Si", 0.392, 0.6172, 0.8299], ["Si", 0.2106, 0.547, 0.8775], ["O", 0.3426, 0.6168, 0.9554], ["O", 0.6436, 0.5989, 0.6713], ["O", 0.7167, 0.9445, 0.6645], ["O", 0.3022, 0.6394, 0.6228], ["Si", 0.9263, 0.2035, 0.7995], ["O", 0.1749, 0.9081, 0.8767], ["O", 0.616, 0.2584, 0.7779], ["Si", 0.5655, 0.5309, 0.8909], ["O", 0.0748, 0.7575, 0.9204], ["O", 0.8981, 0.5805, 0.6677], ["O", 0.7554, 0.5131, 0.7608], ["O", 0.8878, 0.7932, 0.7546], ["O", 0.3565, 0.8824, 0.9123], ["O", 0.442, 0.8364, 0.6601], ["O", 0.7641, 0.8624, 0.7884], ["O", 0.3084, 0.4398, 0.7592], ["Si", 0.8796, 0.5981, 0.8209], ["O", 0.1265, 0.1428, 0.9197], ["Si", 0.1512, 0.4135, 0.7588], ["O", 0.6617, 0.7012, 0.8843], ["Si", 0.5132, 0.2022, 0.8047], ["O", 0.6013, 0.0462, 0.727], ["O", 0.1921, 0.1852, 0.7156], ["O", 0.7104, 0.1738, 0.6816], ["O", 0.3499, 0.0973, 0.9278], ["O", 0.3977, 0.3658, 0.6717], ["O", 0.6468, 0.3166, 0.9633], ["O", 0.4896, 0.9968, 0.9603], ["Si", 0.4786, 0.5279, 0.6841], ["Si", 0.4837, 0.618, 0.9407], ["O", 0.6046, 0.1181, 0.9139], ["O", 0.8308, 0.8493, 0.9747], ["O", 0.992, 0.7108, 0.8425], ["O", 0.6749, 0.9548, 0.888], ["O", 0.1625, 0.5642, 0.7597], ["O", 0.1806, 0.6757, 0.8814], ["O", 0.0861, 0.9686, 0.8316], ["O", 0.9378, 0.1096, 0.6965], ["O", 0.805, 0.1197, 0.7789], ["O", 0.4771, 0.3191, 0.8155], ["Si", 0.811, 0.6504, 0.6804], ["Si", 0.6662, 0.7026, 0.7987], ["O", 0.4889, 0.3572, 0.7461], ["O", 0.8687, 0.1849, 0.627], ["Mg", 0.9158, 0.0902, 0.6556], ["O", 0.0014, 0.0853, 0.8708], ["O", 0.1404, 0.3536, 0.9613], ["Mg", 0.732, 0.0112, 0.7039], ["O", 0.2796, 0.6419, 0.8145], ["Si", 0.0377, 0.6236, 0.6486], ["Si", 0.3901, 0.3561, 0.8375], ["Si", 0.4538, 0.027, 0.9297], ["O", 0.798, 0.4513, 0.8381], ["Si", 0.0438, 0.1621, 0.7228], ["Si", 0.0695, 0.6925, 0.9511], ["O", 0.207, 0.3278, 0.6284], ["Si", 0.0965, 0.6576, 0.7695], ["O", 0.9948, 0.1307, 0.8181], ["Mg", 0.6258, 0.9836, 0.7633], ["O", 0.5827, 0.0257, 0.6242], ["O", 0.7678, 0.2305, 0.8712], ["O", 0.4561, 0.1337, 0.6958], ["O", 0.6487, 0.4782, 0.909], ["Si", 0.0848, 0.1072, 0.8413], ["Si", 0.7619, 0.2891, 0.8404], ["Si", 0.9605, 0.8318, 0.6379], ["Si", 0.4652, 0.4922, 0.75], ["O", 0.2663, 0.866, 0.8299], ["O", 0.1001, 0.4316, 0.8578], ["Mg", 0.5511, 0.3811, 0.9419], ["O", 0.5378, 0.5461, 0.9634], ["O", 0.072, 0.3445, 0.7884], ["Si", 0.6947, 0.8351, 0.9028], ["Si", 0.8619, 0.6491, 0.7428], ["O", 0.104, 0.9927, 0.9612], ["Mg", 0.9297, 0.8345, 0.9419], ["O", 0.8251, 0.7084, 0.6213], ["O", 0.0089, 0.6543, 0.7423], ["O", 0.6023, 0.7772, 0.9322], ["O", 0.4907, 0.4359, 0.864], ["O", 0.4797, 0.9065, 0.7911], ["O", 0.7141, 0.8914, 0.7367], ["Si", 0.3521, 0.3337, 0.6372], ["Si", 0.731, 0.1204, 0.896], ["O", 0.0615, 0.3135, 0.7338], ["Si", 0.2262, 0.1194, 0.9423], ["O", 0.5603, 0.7018, 0.8224], ["O", 0.9987, 0.9852, 0.6272], ["Si", 0.6379, 0.3575, 0.7516], ["O", 0.4425, 0.5208, 0.9134], ["O", 0.4798, 0.4755, 0.6222], ["O", 0.371, 0.6174, 0.8648], ["O", 0.3471, 0.456, 0.8218], ["O", 0.904, 0.8128, 0.67], ["O", 0.6054, 0.1845, 0.8293], ["Si", 0.2054, 0.8116, 0.8972], ["Mg", 0.7236, 0.2244, 0.6434], ["Si", 0.1796, 0.4901, 0.9436], ["O", 0.4868, 0.5447, 0.7172], ["O", 0.6807, 0.3141, 0.7234], ["O", 0.8836, 0.1612, 0.9112], ["O", 0.1884, 0.4873, 0.9106], ["O", 0.885, 0.2922, 0.8216], ["O", 0.6068, 0.7986, 0.6218], ["Mg", 0.3657, 0.2251, 0.7064], ["O", 0.6786, 0.3481, 0.6252], ["Mg", 0.0923, 0.4818, 0.8197], ["O", 0.7678, 0.6437, 0.8109], ["Si", 0.3396, 0.9032, 0.7984], ["O", 0.8659, 0.918, 0.9127], ["Si", 0.3225, 0.6763, 0.6551], ["Si", 0.8375, 0.9093, 0.7567], ["Si", 0.5908, 0.9079, 0.6436], ["O", 0.9866, 0.5825, 0.7973], ["O", 0.922, 0.6709, 0.9627], ["O", 0.3482, 0.1938, 0.6267], ["O", 0.3702, 0.0663, 0.7964], ["Si", 0.6039, 0.1614, 0.706], ["O", 0.9795, 0.0557, 0.7502], ["O", 0.0683, 0.542, 0.9548], ["Si", 0.1332, 0.8633, 0.8437], ["O", 0.7913, 0.6254, 0.7127], ["O", 0.5729, 0.6048, 0.772], ["O", 0.3925, 0.5942, 0.6709], ["Mg", 0.6361, 0.6488, 0.6325], ["O", 0.9998, 0.5111, 0.625], ["O", 0.3291, 0.2462, 0.9636], ["O", 0.2059, 0.806, 0.967], ["O", 0.0803, 0.7838, 0.6339], ["Si", 0.978, 0.089, 0.9034], ["O", 0.2086, 0.8141, 0.7771]]}, "structure_after_r2scan": {"lattice_angstrom": [[9.567, 5.524, 0.0], [-9.567, 5.524, 0.0], [0.0, 0.0, 47.801]], "sites_fractional": [["Ga", 0.9958, 0.4987, 0.5874], ["Ga", 0.164, 0.8307, 0.5838], ["Ga", 0.998, 0.0024, 0.5879], ["Ga", 0.1664, 0.3343, 0.5901], ["Ga", 0.3307, 0.6648, 0.586], ["Ga", 0.3336, 0.168, 0.5884], ["Ga", 0.4908, 0.4903, 0.5835], ["Ga", 0.6577, 0.8322, 0.5845], ["Ga", 0.5098, 0.0057, 0.5878], ["Ga", 0.6654, 0.3348, 0.5886], ["Ga", 0.8284, 0.6643, 0.5841], ["Ga", 0.8355, 0.1699, 0.5898], ["N", 0.163, 0.6661, 0.5731], ["N", 0.3346, 0.9995, 0.5762], ["N", 0.164, 0.1654, 0.5745], ["N", 0.3279, 0.4978, 0.5727], ["N", 0.4929, 0.8341, 0.5722], ["N", 0.4971, 0.3282, 0.5722], ["N", 0.6593, 0.6635, 0.5728], ["N", 0.8305, 0.9981, 0.5745], ["N", 0.6712, 0.1699, 0.5733], ["N", 0.8327, 0.502, 0.5728], ["N", 0.9997, 0.8356, 0.5737], ["N", 0.0031, 0.3355, 0.5747], ["Ga", 0.1657, 0.6655, 0.5324], ["Ga", 0.3352, 0.0014, 0.5333], ["Ga", 0.1666, 0.1674, 0.5336], ["Ga", 0.3314, 0.4988, 0.5325], ["Ga", 0.4984, 0.8338, 0.5322], ["Ga", 0.5004, 0.3321, 0.5324], ["Ga", 0.6652, 0.6661, 0.5321], ["Ga", 0.8335, 0.0012, 0.5333], ["Ga", 0.6683, 0.1678, 0.5333], ["Ga", 0.8329, 0.4989, 0.5326], ["Ga", 0.9998, 0.8344, 0.5323], ["Ga", 0.0008, 0.3332, 0.5338], ["N", 0.0, 0.5, 0.5192], ["N", 0.1667, 0.8333, 0.5192], ["N", 0.0, 0.0, 0.5192], ["N", 0.1667, 0.3333, 0.5192], ["N", 0.3333, 0.6667, 0.5192], ["N", 0.3333, 0.1667, 0.5192], ["N", 0.5, 0.5, 0.5192], ["N", 0.6667, 0.8333, 0.5192], ["N", 0.5, 0.0, 0.5192], ["N", 0.6667, 0.3333, 0.5192], ["N", 0.8333, 0.6667, 0.5192], ["N", 0.8333, 0.1667, 0.5192], ["Ga", 0.0, 0.5, 0.4783], ["Ga", 0.1667, 0.8333, 0.4783], ["Ga", 0.0, 0.0, 0.4783], ["Ga", 0.1667, 0.3333, 0.4783], ["Ga", 0.3333, 0.6667, 0.4783], ["Ga", 0.3333, 0.1667, 0.4783], ["Ga", 0.5, 0.5, 0.4783], ["Ga", 0.6667, 0.8333, 0.4783], ["Ga", 0.5, 0.0, 0.4783], ["Ga", 0.6667, 0.3333, 0.4783], ["Ga", 0.8333, 0.6667, 0.4783], ["Ga", 0.8333, 0.1667, 0.4783], ["N", 0.1667, 0.6667, 0.4649], ["N", 0.3333, 1.0, 0.4649], ["N", 0.1667, 0.1667, 0.4649], ["N", 0.3333, 0.5, 0.4649], ["N", 0.5, 0.8333, 0.4649], ["N", 0.5, 0.3333, 0.4649], ["N", 0.6667, 0.6667, 0.4649], ["N", 0.8333, 1.0, 0.4649], ["N", 0.6667, 0.1667, 0.4649], ["N", 0.8333, 0.5, 0.4649], ["N", 0.0, 0.8333, 0.4649], ["N", 1.0, 0.3333, 0.4649], ["Ga", 0.1667, 0.6667, 0.424], ["Ga", 0.3333, 1.0, 0.424], ["Ga", 0.1667, 0.1667, 0.424], ["Ga", 0.3333, 0.5, 0.424], ["Ga", 0.5, 0.8333, 0.424], ["Ga", 0.5, 0.3333, 0.424], ["Ga", 0.6667, 0.6667, 0.424], ["Ga", 0.8333, 1.0, 0.424], ["Ga", 0.6667, 0.1667, 0.424], ["Ga", 0.8333, 0.5, 0.424], ["Ga", 0.0, 0.8333, 0.424], ["Ga", 1.0, 0.3333, 0.424], ["N", 0.0, 0.5, 0.4106], ["N", 0.1667, 0.8333, 0.4106], ["N", 0.0, 0.0, 0.4106], ["N", 0.1667, 0.3333, 0.4106], ["N", 0.3333, 0.6667, 0.4106], ["N", 0.3333, 0.1667, 0.4106], ["N", 0.5, 0.5, 0.4106], ["N", 0.6667, 0.8333, 0.4106], ["N", 0.5, 0.0, 0.4106], ["N", 0.6667, 0.3333, 0.4106], ["N", 0.8333, 0.6667, 0.4106], ["N", 0.8333, 0.1667, 0.4106], ["Ga", 0.0, 0.5, 0.3696], ["Ga", 0.1667, 0.8333, 0.3696], ["Ga", 0.0, 0.0, 0.3696], ["Ga", 0.1667, 0.3333, 0.3696], ["Ga", 0.3333, 0.6667, 0.3696], ["Ga", 0.3333, 0.1667, 0.3696], ["Ga", 0.5, 0.5, 0.3696], ["Ga", 0.6667, 0.8333, 0.3696], ["Ga", 0.5, 0.0, 0.3696], ["Ga", 0.6667, 0.3333, 0.3696], ["Ga", 0.8333, 0.6667, 0.3696], ["Ga", 0.8333, 0.1667, 0.3696], ["N", 0.1667, 0.6667, 0.3562], ["N", 0.3333, 1.0, 0.3562], ["N", 0.1667, 0.1667, 0.3562], ["N", 0.3333, 0.5, 0.3562], ["N", 0.5, 0.8333, 0.3562], ["N", 0.5, 0.3333, 0.3562], ["N", 0.6667, 0.6667, 0.3562], ["N", 0.8333, 1.0, 0.3562], ["N", 0.6667, 0.1667, 0.3562], ["N", 0.8333, 0.5, 0.3562], ["N", 0.0, 0.8333, 0.3562], ["N", 1.0, 0.3333, 0.3562], ["H", 0.3333, 1.0, 0.3349], ["H", 0.1667, 0.1667, 0.3349], ["H", 0.3333, 0.5, 0.3349], ["H", 0.5, 0.8333, 0.3349], ["H", 0.6667, 0.6667, 0.3349], ["H", 0.6667, 0.1667, 0.3349], ["H", 0.8333, 0.5, 0.3349], ["H", 0.0, 0.8333, 0.3349], ["H", 1.0, 0.3333, 0.3349], ["Ga", 0.0038, 0.5028, 0.0021], ["Ga", 0.174, 0.838, 0.002], ["Ga", 0.9946, 0.9859, 0.9964], ["Ga", 0.1654, 0.3298, 0.9991], ["Ga", 0.3385, 0.6661, 0.9999], ["Ga", 0.3335, 0.1757, 0.9991], ["Ga", 0.5039, 0.5032, 0.0019], ["Ga", 0.6875, 0.8357, 0.9999], ["Ga", 0.5004, 0.0029, 0.9969], ["Ga", 0.6653, 0.333, 0.9989], ["Ga", 0.8399, 0.6731, 0.999], ["Ga", 0.8329, 0.1689, 0.0073], ["N", 0.174, 0.6654, 0.0143], ["N", 0.3389, 0.0087, 0.0126], ["N", 0.16, 0.1628, 0.0123], ["N", 0.3322, 0.498, 0.013], ["N", 0.5093, 0.8339, 0.01], ["N", 0.499, 0.3357, 0.0141], ["N", 0.6711, 0.6642, 0.0149], ["N", 0.841, 0.0087, 0.0148], ["N", 0.664, 0.1639, 0.0136], ["N", 0.8359, 0.5003, 0.0128], ["N", 0.0058, 0.8326, 0.0144], ["N", 0.0016, 0.3364, 0.0137], ["Ga", 0.168, 0.6668, 0.0549], ["Ga", 0.3345, 0.0023, 0.0537], ["Ga", 0.165, 0.1651, 0.0532], ["Ga", 0.3331, 0.4996, 0.0542], ["Ga", 0.5019, 0.8339, 0.053], ["Ga", 0.4993, 0.3332, 0.0543], ["Ga", 0.6677, 0.666, 0.0548], ["Ga", 0.835, 0.9997, 0.0552], ["Ga", 0.6641, 0.1661, 0.0546], ["Ga", 0.8328, 0.5004, 0.0538], ["Ga", 0.0001, 0.8334, 0.0543], ["Ga", 0.0019, 0.335, 0.0552], ["N", 0.0, 0.5, 0.0677], ["N", 0.1667, 0.8333, 0.0677], ["N", 0.0, 0.0, 0.0677], ["N", 0.1667, 0.3333, 0.0677], ["N", 0.3333, 0.6667, 0.0677], ["N", 0.3333, 0.1667, 0.0677], ["N", 0.5, 0.5, 0.0677], ["N", 0.6667, 0.8333, 0.0677], ["N", 0.5, 0.0, 0.0677], ["N", 0.6667, 0.3333, 0.0677], ["N", 0.8333, 0.6667, 0.0677], ["N", 0.8333, 0.1667, 0.0677], ["Ga", 0.0, 0.5, 0.1087], ["Ga", 0.1667, 0.8333, 0.1087], ["Ga", 0.0, 0.0, 0.1087], ["Ga", 0.1667, 0.3333, 0.1087], ["Ga", 0.3333, 0.6667, 0.1087], ["Ga", 0.3333, 0.1667, 0.1087], ["Ga", 0.5, 0.5, 0.1087], ["Ga", 0.6667, 0.8333, 0.1087], ["Ga", 0.5, 0.0, 0.1087], ["Ga", 0.6667, 0.3333, 0.1087], ["Ga", 0.8333, 0.6667, 0.1087], ["Ga", 0.8333, 0.1667, 0.1087], ["N", 0.1667, 0.6667, 0.1221], ["N", 0.3333, 1.0, 0.1221], ["N", 0.1667, 0.1667, 0.1221], ["N", 0.3333, 0.5, 0.1221], ["N", 0.5, 0.8333, 0.1221], ["N", 0.5, 0.3333, 0.1221], ["N", 0.6667, 0.6667, 0.1221], ["N", 0.8333, 1.0, 0.1221], ["N", 0.6667, 0.1667, 0.1221], ["N", 0.8333, 0.5, 0.1221], ["N", 0.0, 0.8333, 0.1221], ["N", 1.0, 0.3333, 0.1221], ["Ga", 0.1667, 0.6667, 0.163], ["Ga", 0.3333, 1.0, 0.163], ["Ga", 0.1667, 0.1667, 0.163], ["Ga", 0.3333, 0.5, 0.163], ["Ga", 0.5, 0.8333, 0.163], ["Ga", 0.5, 0.3333, 0.163], ["Ga", 0.6667, 0.6667, 0.163], ["Ga", 0.8333, 1.0, 0.163], ["Ga", 0.6667, 0.1667, 0.163], ["Ga", 0.8333, 0.5, 0.163], ["Ga", 0.0, 0.8333, 0.163], ["Ga", 1.0, 0.3333, 0.163], ["N", 0.0, 0.5, 0.1764], ["N", 0.1667, 0.8333, 0.1764], ["N", 0.0, 0.0, 0.1764], ["N", 0.1667, 0.3333, 0.1764], ["N", 0.3333, 0.6667, 0.1764], ["N", 0.3333, 0.1667, 0.1764], ["N", 0.5, 0.5, 0.1764], ["N", 0.6667, 0.8333, 0.1764], ["N", 0.5, 0.0, 0.1764], ["N", 0.6667, 0.3333, 0.1764], ["N", 0.8333, 0.6667, 0.1764], ["N", 0.8333, 0.1667, 0.1764], ["Ga", 0.0, 0.5, 0.2173], ["Ga", 0.1667, 0.8333, 0.2173], ["Ga", 0.0, 0.0, 0.2173], ["Ga", 0.1667, 0.3333, 0.2173], ["Ga", 0.3333, 0.6667, 0.2173], ["Ga", 0.3333, 0.1667, 0.2173], ["Ga", 0.5, 0.5, 0.2173], ["Ga", 0.6667, 0.8333, 0.2173], ["Ga", 0.5, 0.0, 0.2173], ["Ga", 0.6667, 0.3333, 0.2173], ["Ga", 0.8333, 0.6667, 0.2173], ["Ga", 0.8333, 0.1667, 0.2173], ["N", 0.1667, 0.6667, 0.2307], ["N", 0.3333, 1.0, 0.2307], ["N", 0.1667, 0.1667, 0.2307], ["N", 0.3333, 0.5, 0.2307], ["N", 0.5, 0.8333, 0.2307], ["N", 0.5, 0.3333, 0.2307], ["N", 0.6667, 0.6667, 0.2307], ["N", 0.8333, 1.0, 0.2307], ["N", 0.6667, 0.1667, 0.2307], ["N", 0.8333, 0.5, 0.2307], ["N", 0.0, 0.8333, 0.2307], ["N", 1.0, 0.3333, 0.2307], ["H", 0.3333, 1.0, 0.2521], ["H", 0.1667, 0.1667, 0.2521], ["H", 0.3333, 0.5, 0.2521], ["H", 0.5, 0.8333, 0.2521], ["H", 0.6667, 0.6667, 0.2521], ["H", 0.6667, 0.1667, 0.2521], ["H", 0.8333, 0.5, 0.2521], ["H", 0.0, 0.8333, 0.2521], ["H", 1.0, 0.3333, 0.2521], ["O", 0.1604, 0.6384, 0.6676], ["O", 0.2257, 0.1981, 0.8475], ["Si", 0.3728, 0.5961, 0.8304], ["Si", 0.1935, 0.529, 0.8774], ["O", 0.3315, 0.6075, 0.9561], ["O", 0.6296, 0.5877, 0.6727], ["O", 0.7044, 0.9365, 0.6647], ["O", 0.2927, 0.6382, 0.6227], ["Si", 0.9065, 0.183, 0.799], ["O", 0.1564, 0.8885, 0.8765], ["O", 0.6026, 0.2481, 0.7785], ["Si", 0.5434, 0.5097, 0.8912], ["O", 0.056, 0.7267, 0.919], ["O", 0.8857, 0.5717, 0.6685], ["O", 0.7413, 0.5037, 0.7619], ["O", 0.8794, 0.7841, 0.7548], ["O", 0.3358, 0.8561, 0.9121], ["O", 0.4306, 0.8309, 0.6603], ["O", 0.7497, 0.8434, 0.7893], ["O", 0.2929, 0.4179, 0.7611], ["Si", 0.8623, 0.578, 0.8208], ["O", 0.1092, 0.1255, 0.9187], ["Si", 0.1372, 0.3962, 0.759], ["O", 0.6404, 0.6792, 0.8839], ["Si", 0.4964, 0.1856, 0.8047], ["O", 0.5884, 0.0359, 0.7258], ["O", 0.1804, 0.159, 0.7164], ["O", 0.7192, 0.175, 0.6824], ["O", 0.3266, 0.0699, 0.9269], ["O", 0.383, 0.3574, 0.6719], ["O", 0.6325, 0.2998, 0.9633], ["O", 0.4699, 0.9754, 0.96], ["Si", 0.4635, 0.5179, 0.6849], ["Si", 0.4698, 0.6045, 0.9407], ["O", 0.5828, 0.0928, 0.9133], ["O", 0.8208, 0.8489, 0.9742], ["O", 0.9761, 0.6908, 0.8421], ["O", 0.6572, 0.9347, 0.8867], ["O", 0.1495, 0.5475, 0.7595], ["O", 0.1643, 0.659, 0.878], ["O", 0.0631, 0.946, 0.8312], ["O", 0.9289, 0.0918, 0.6972], ["O", 0.7839, 0.0976, 0.7787], ["O", 0.4586, 0.3001, 0.8161], ["Si", 0.7976, 0.6396, 0.6816], ["Si", 0.6491, 0.6838, 0.7993], ["O", 0.4799, 0.3461, 0.7452], ["O", 0.8593, 0.1794, 0.627], ["Mg", 0.9023, 0.0871, 0.6568], ["O", 0.9788, 0.0654, 0.8698], ["O", 0.1327, 0.3442, 0.9617], ["Mg", 0.7238, 0.0005, 0.7047], ["O", 0.2575, 0.6192, 0.8159], ["Si", 0.0264, 0.6178, 0.6495], ["Si", 0.3692, 0.334, 0.8379], ["Si", 0.432, 0.0019, 0.9291], ["O", 0.7814, 0.4309, 0.838], ["Si", 0.0349, 0.1442, 0.7236], ["Si", 0.0516, 0.6787, 0.9508], ["O", 0.2019, 0.3272, 0.6279], ["Si", 0.0795, 0.6371, 0.7697], ["O", 0.9797, 0.1127, 0.8169], ["Mg", 0.6052, 0.9661, 0.7622], ["O", 0.5729, 0.0215, 0.6245], ["O", 0.7473, 0.211, 0.8713], ["O", 0.4685, 0.147, 0.6926], ["O", 0.627, 0.458, 0.9095], ["Si", 0.0644, 0.0861, 0.8406], ["Si", 0.7427, 0.2682, 0.8402], ["Si", 0.9482, 0.8253, 0.6391], ["Si", 0.449, 0.4759, 0.7506], ["O", 0.2512, 0.8543, 0.8294], ["O", 0.0829, 0.4052, 0.8593], ["Mg", 0.5334, 0.3641, 0.9425], ["O", 0.5262, 0.5351, 0.9635], ["O", 0.0494, 0.326, 0.7877], ["Si", 0.6774, 0.8157, 0.9017], ["Si", 0.8494, 0.6374, 0.7438], ["O", 0.0901, 0.9835, 0.9611], ["Mg", 0.9119, 0.8251, 0.9422], ["O", 0.8136, 0.7048, 0.6217], ["O", 0.9928, 0.6357, 0.7425], ["O", 0.5878, 0.7619, 0.9315], ["O", 0.4661, 0.4109, 0.865], ["O", 0.4585, 0.8849, 0.7897], ["O", 0.7012, 0.8778, 0.7374], ["Si", 0.3451, 0.3308, 0.6372], ["Si", 0.7111, 0.0989, 0.8955], ["O", 0.0566, 0.2992, 0.733], ["Si", 0.2116, 0.104, 0.9412], ["O", 0.5407, 0.681, 0.8228], ["O", 0.9889, 0.9787, 0.6279], ["Si", 0.6285, 0.3477, 0.7522], ["O", 0.4218, 0.5028, 0.9141], ["O", 0.4751, 0.473, 0.6225], ["O", 0.3544, 0.5961, 0.8655], ["O", 0.3271, 0.4347, 0.8223], ["O", 0.8871, 0.8022, 0.6709], ["O", 0.5864, 0.1638, 0.8292], ["Si", 0.1865, 0.7883, 0.8959], ["Mg", 0.715, 0.2209, 0.6441], ["Si", 0.168, 0.4816, 0.9446], ["O", 0.4625, 0.5308, 0.718], ["O", 0.6815, 0.3071, 0.725], ["O", 0.8634, 0.1399, 0.9111], ["O", 0.1707, 0.4851, 0.9118], ["O", 0.8662, 0.269, 0.822], ["O", 0.5956, 0.7944, 0.6216], ["Mg", 0.3559, 0.2115, 0.7054], ["O", 0.6716, 0.3435, 0.625], ["Mg", 0.072, 0.4563, 0.821], ["O", 0.7489, 0.623, 0.8115], ["Si", 0.3219, 0.8869, 0.7977], ["O", 0.8487, 0.8986, 0.9114], ["Si", 0.3117, 0.6706, 0.6553], ["Si", 0.8237, 0.896, 0.7579], ["Si", 0.5793, 0.9026, 0.6438], ["O", 0.9677, 0.5606, 0.7971], ["O", 0.9054, 0.6612, 0.9623], ["O", 0.3407, 0.1912, 0.6264], ["O", 0.3557, 0.0505, 0.7951], ["Si", 0.6068, 0.1614, 0.7057], ["O", 0.9659, 0.0435, 0.7515], ["O", 0.0551, 0.5304, 0.9579], ["Si", 0.1152, 0.8444, 0.8433], ["O", 0.7766, 0.6128, 0.7137], ["O", 0.5574, 0.59, 0.7722], ["O", 0.3848, 0.589, 0.6703], ["Mg", 0.6259, 0.6486, 0.6346], ["O", 0.99, 0.5099, 0.6249], ["O", 0.3215, 0.2327, 0.9616], ["O", 0.1869, 0.7977, 0.9659], ["O", 0.0677, 0.7776, 0.6356], ["Si", 0.9595, 0.0704, 0.9024], ["O", 0.1882, 0.7949, 0.7772]]}, "definitions": "The barrier for holes is the channel's valence edge less the insulator's, and that for electrons is the insulator's conduction edge less the channel's. By our own rule, the glass's valence edge passes over one filled level for every 20 anions, which in oxides usually puts it 0.2 to 0.7 eV under the highest, and with nitrogen can put it further. Its conduction edge passes over up to as many empty levels that are spread over fewer than ten atoms.", "run_times": ["r²SCAN and HSE06 on the channel's crystal (4 atoms): 11 s on 16 vCPUs (Intel Xeon).", "melt, quench and vibrations of the glass with PET-MAD, 6 runs (112 atoms): 4,597 to 8,632 s each on 4 vCPUs (AMD EPYC).", "r²SCAN relaxation of the glass in the DFT code, 6 runs (112 atoms): 106 to 1,488 s each on 16 vCPUs (AMD EPYC, Intel Xeon).", "levels of the glass in the DFT code, once with HSE06 and twice with dielectric-dependent PBE0, 6 runs (112 atoms): 199 to 477 s each on 16 vCPUs (AMD EPYC, Intel Xeon).", "melt and quench of the insulator on the channel with PET-MAD, 10 runs (303 atoms): 813 to 2,478 s each on 16 vCPUs (AMD EPYC, Intel Xeon).", "r²SCAN relaxation of the stack in the DFT code, 10 runs (393 atoms): 374 to 812 s each on 16 vCPUs (AMD EPYC, Intel Xeon)."]}